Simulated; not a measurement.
{"material": "amorphous SiO₂/largely crystalline HfO₂ with an oxide layer of 75% Li and 25% Sr", "family": "dipole layers between amorphous silica and largely crystalline hafnia", "design": {"dopant": "Sr", "codopant": "Li", "share": 75}, "added_cations_1e14_per_cm2": {"Li": 5.44, "Sr": 1.81}, "method": "Learned potentials made this structure. NEP89 quenched the two films, and PET-MAD relaxed them, and then, with every mass set to 25 u, melted the middle of the stack at 5000 K, held it at 3200 K for 4.5 ps, cooled it to 1400 K in 9 ps and then to 100 K, and relaxed it. r²SCAN at 500 eV (PAW, Γ point, dipole correction) then relaxed it for up to 12 steps, towards 0.12 eV/Å. Atoms tagged 0 stayed where the potentials put them, and those tagged 2 moved as one body. The undoped stacks' and crystalline oxides' values were calculated beforehand in the DFT code, with the same PAW files. A threshold shift is the vacuum step of a blank, which is the same stack with a layer of HfO₂, less this stack's.", "check_against_measurements": "This method missed its check: for six elements, differences between mean shifts were 0.32 V off, where 0.25 was allowed and predicting no change gives 0.44. That supports a large change's direction, and not its size. The other quantities are unchecked. No measured shift was compared for Li. Measured with Sr alone, in other stacks: the most negative of five caps of unknown dose (Kirsch et al., Applied Physics Letters, 2008), whose shifts were 0.25 to 0.6 V in size (Sivasubramani et al., VLSI Symposium 2007).", "limits": "There is no silicon channel, gate metal or fixed charge, and the layer was put at the interface by hand. The potentials have no explicit long-range electrostatics. PET-MAD's energies favour large dipoles more than r²SCAN's do, so it probably exaggerates differences between layers. The slab's free faces can set its gap. The melt's height is fixed by an assumed volume for each oxide, which the added thickness mostly repeats.", "note": "This is one small glass. Its step scatters from glass to glass by 0.6 to 1.2 V, depending on the layer, so only the mean of many is a prediction. A state's shares are as the DFT code divides it among the atoms, and another division would give other shares.", "zero_of_the_shifts": "The blank only adds HfO₂ to HfO₂, which should shift nothing, yet its vacuum step lies 0.26 ± 0.05 V from that of the stack with no layer, for an unknown cause. So the zero of these shifts is unsure by about that much, and those from the blank were mostly more negative than the measured ones.", "threshold_shift_of_all_cells_V": {"mean": -1.035, "standard_error": 0.076, "cells": 128, "mean_from_the_stack_with_no_layer": -0.77}, "r2SCAN": {"vacuum_step_hafnia_less_silica_eV": -0.182, "slab_gap_eV": 4.145, "highest_filled_state_shares": {"O": 0.96, "Si": 0.0, "Hf": 0.04, "Li": 0.0, "Sr": 0.0}, "lowest_empty_state_shares": {"O": 0.44, "Si": 0.01, "Hf": 0.54, "Li": 0.0, "Sr": 0.0}, "threshold_shift_V": -0.734, "largest_force_left_eV_per_angstrom": 0.089, "dopants": {"Li": {"effective_coordination_number": 3.35, "oxygen_bond_angstrom": 1.997, "share_of_its_oxygens_on_Si": 0.78, "share_of_its_oxygens_on_Hf": 0.61}, "Sr": {"effective_coordination_number": 5.25, "oxygen_bond_angstrom": 2.551, "share_of_its_oxygens_on_Si": 0.56, "share_of_its_oxygens_on_Hf": 0.67}}, "Si_O_Si_bridges": 40, "oxygens_on_one_Si": 17, "O_O_bonds": 0}, "structure_from_the_learned_potentials": {"cell_angstrom": [10.5, 10.5, 28.0], "elements": "O O O O O O O O O O Si O O Si O Si O Si Si Si O O Si O Si Si O O O O O O O O O Si Si Si Si O O O O Si Si Si Si O O O O O O Si O Si Si Si O Si Si O O O Si O O O O O O O O O Hf O O Hf O O O O Hf Hf O Hf Hf O O O O O O O Hf Hf Hf O O O Hf O O O O Hf O O O O O Hf Hf O O O O Hf O O O Hf Hf O O Hf Hf O O O Hf O Hf O O Hf Hf O Hf O Hf O O O O Li O Sr Li O Li Sr Li Li O O Li", "tags": "1111110101100110011011001100011111101000000011001010110101000101010000002122121222221111211211111221122111122212122222112121221122222111112122111111111111111", "positions_angstrom": [[3.966, 2.725, 17.406], [4.224, 4.444, 12.191], [9.774, 10.076, 11.034], [1.449, 0.508, 9.92], [10.089, 4.857, 10.967], [7.489, 1.231, 17.492], [4.453, 9.65, 6.833], [1.542, 9.363, 12.281], [8.537, 1.467, 6.384], [8.487, 6.949, 10.726], [3.118, 3.327, 12.588], [7.376, 3.233, 5.071], [0.946, 4.693, 7.073], [4.622, 9.27, 16.107], [6.017, 0.262, 10.766], [6.876, 3.673, 8.995], [5.668, 2.308, 6.596], [5.906, 9.264, 11.42], [1.565, 2.084, 10.371], [7.638, 4.477, 6.112], [7.571, 4.627, 10.081], [6.975, 2.12, 9.415], [7.037, 1.801, 5.856], [3.736, 7.984, 8.892], [0.336, 2.368, 16.253], [10.478, 10.315, 9.595], [4.227, 7.091, 6.485], [0.634, 2.072, 6.665], [2.06, 8.692, 6.966], [9.731, 8.065, 12.742], [3.682, 2.837, 14.034], [4.453, 6.438, 10.787], [4.29, 0.167, 16.818], [2.926, 2.171, 11.385], [7.852, 6.231, 13.256], [10.15, 5.696, 7.097], [8.276, 7.424, 12.256], [1.544, 3.213, 7.402], [5.978, 0.838, 9.243], [6.539, 0.26, 5.479], [0.088, 8.867, 8.799], [5.784, 6.479, 8.462], [7.687, 3.846, 7.61], [4.573, 2.698, 7.722], [4.125, 6.074, 12.328], [5.03, 7.29, 9.595], [0.469, 8.68, 7.217], [9.09, 5.178, 5.972], [6.091, 8.359, 10.091], [5.279, 3.87, 8.637], [7.161, 8.683, 12.368], [10.352, 9.984, 6.441], [5.429, 9.568, 14.752], [10.47, 9.526, 12.434], [9.738, 0.863, 8.571], [0.05, 3.955, 12.256], [5.798, 6.813, 6.854], [8.94, 5.534, 10.081], [4.536, 1.378, 8.678], [9.944, 0.983, 6.971], [3.575, 8.362, 7.303], [5.11, 6.564, 13.47], [6.461, 5.6, 6.025], [0.371, 2.473, 11.367], [6.073, 9.755, 6.696], [4.422, 9.164, 12.013], [9.519, 5.755, 8.59], [6.605, 8.215, 6.544], [3.15, 3.108, 7.061], [6.627, 10.364, 8.112], [1.504, 2.949, 8.99], [10.481, 7.232, 6.7], [4.412, 1.314, 21.111], [1.323, 3.315, 17.208], [0.909, 8.035, 22.501], [0.907, 9.289, 20.918], [9.413, 3.035, 15.918], [6.158, 5.451, 21.401], [5.655, 8.434, 17.09], [0.912, 6.564, 21.113], [6.158, 4.076, 22.871], [7.906, 9.291, 20.918], [9.659, 5.452, 21.401], [4.411, 2.784, 22.503], [6.957, 3.755, 14.555], [0.733, 4.443, 18.821], [10.207, 9.644, 15.703], [9.248, 0.435, 19.264], [7.909, 6.567, 21.111], [1.344, 2.429, 14.976], [5.853, 5.828, 19.205], [0.912, 4.038, 20.921], [8.247, 9.644, 15.946], [7.657, 7.83, 18.447], [1.226, 6.57, 13.953], [2.762, 6.716, 16.997], [2.94, 3.545, 15.791], [2.661, 1.636, 22.928], [2.659, 4.077, 22.879], [4.056, 5.18, 16.907], [8.053, 2.239, 19.107], [9.654, 1.638, 22.928], [2.661, 6.888, 22.929], [5.922, 2.703, 19.111], [8.698, 6.048, 16.119], [9.366, 6.88, 17.779], [0.9, 6.178, 17.604], [6.158, 9.328, 22.876], [7.91, 1.319, 21.102], [4.409, 6.566, 21.109], [10.313, 5.364, 13.466], [9.657, 0.201, 21.402], [4.499, 1.059, 18.56], [6.158, 6.885, 22.928], [9.659, 6.887, 22.927], [4.415, 9.29, 20.916], [4.406, 4.039, 20.92], [2.659, 0.202, 21.401], [9.634, 5.621, 19.305], [2.223, 5.433, 15.228], [0.908, 1.314, 21.118], [4.609, 4.299, 18.727], [4.411, 8.035, 22.501], [3.626, 7.611, 18.526], [2.659, 9.328, 22.87], [7.909, 2.785, 22.497], [5.466, 7.93, 19.042], [6.07, 10.169, 19.181], [7.909, 4.043, 20.915], [6.164, 1.634, 22.925], [7.908, 8.036, 22.502], [9.658, 4.079, 22.872], [6.161, 0.199, 21.4], [2.714, 4.924, 19.258], [1.695, 4.111, 12.643], [8.721, 4.49, 14.657], [8.06, 9.806, 18.074], [9.721, 3.097, 18.746], [0.909, 2.787, 22.505], [0.272, 0.8, 16.708], [2.66, 5.449, 21.406], [9.654, 9.329, 22.873], [9.984, 8.819, 17.649], [2.793, 0.491, 19.276], [3.394, 8.23, 15.763], [2.749, 8.263, 11.394], [2.662, 6.76, 12.568], [6.843, 1.339, 15.153], [4.298, 8.381, 13.705], [0.672, 7.971, 15.22], [0.858, 0.042, 18.766], [6.866, 7.549, 15.074], [3.068, 0.05, 11.981], [0.114, 1.748, 13.491], [10.117, 10.437, 13.763], [9.44, 3.19, 13.183], [6.196, 4.929, 13.328]]}, "structure_after_r2SCAN": {"cell_angstrom": [10.5, 10.5, 28.0], "elements": "O O O O O O O O O O Si O O Si O Si O Si Si Si O O Si O Si Si O O O O O O O O O Si Si Si Si O O O O Si Si Si Si O O O O O O Si O Si Si Si O Si Si O O O Si O O O O O O O O O Hf O O Hf O O O O Hf Hf O Hf Hf O O O O O O O Hf Hf Hf O O O Hf O O O O Hf O O O O O Hf Hf O O O O Hf O O O Hf Hf O O Hf Hf O O O Hf O Hf O O Hf Hf O Hf O Hf O O O O Li O Sr Li O Li Sr Li Li O O Li", "tags": "1111110101100110011011001100011111101000000011001010110101000101010000002122121222221111211211111221122111122212122222112121221122222111112122111111111111111", "positions_angstrom": [[3.303, 2.775, 17.268], [3.965, 4.433, 12.195], [9.629, 10.028, 10.993], [1.359, 0.488, 10.005], [10.053, 4.938, 10.905], [6.789, 1.238, 17.326], [4.453, 9.65, 6.833], [1.289, 9.184, 12.371], [8.537, 1.467, 6.384], [8.375, 7.002, 10.677], [2.868, 3.318, 12.617], [7.376, 3.233, 5.071], [0.946, 4.693, 7.073], [4.099, 9.368, 15.896], [5.944, 0.253, 10.756], [6.876, 3.673, 8.995], [5.668, 2.308, 6.596], [5.709, 9.266, 11.387], [1.421, 2.099, 10.382], [7.638, 4.477, 6.112], [7.534, 4.652, 10.072], [6.977, 2.117, 9.422], [7.037, 1.801, 5.856], [3.736, 7.984, 8.892], [-0.198, 2.38, 16.083], [10.413, 10.295, 9.602], [4.227, 7.091, 6.485], [0.634, 2.072, 6.665], [2.06, 8.692, 6.966], [9.474, 8.04, 12.765], [3.337, 2.846, 14.088], [4.388, 6.331, 10.731], [3.618, 0.193, 16.651], [2.74, 2.15, 11.428], [7.516, 6.227, 13.128], [10.15, 5.696, 7.097], [8.021, 7.429, 12.201], [1.544, 3.213, 7.402], [5.978, 0.838, 9.243], [6.539, 0.26, 5.479], [0.088, 8.867, 8.799], [5.784, 6.479, 8.462], [7.687, 3.846, 7.61], [4.573, 2.698, 7.722], [3.822, 6.066, 12.23], [4.987, 7.24, 9.598], [0.469, 8.68, 7.217], [9.09, 5.178, 5.972], [6.013, 8.331, 10.106], [5.279, 3.87, 8.637], [6.941, 8.704, 12.374], [10.352, 9.984, 6.441], [4.948, 9.722, 14.573], [10.224, 9.503, 12.436], [9.738, 0.863, 8.571], [-0.166, 4.0, 12.215], [5.798, 6.813, 6.854], [8.876, 5.589, 10.056], [4.536, 1.378, 8.678], [9.944, 0.983, 6.971], [3.575, 8.362, 7.303], [4.74, 6.625, 13.394], [6.461, 5.6, 6.025], [0.163, 2.493, 11.286], [6.073, 9.755, 6.696], [4.178, 9.173, 11.852], [9.519, 5.755, 8.59], [6.605, 8.215, 6.544], [3.15, 3.108, 7.061], [6.627, 10.364, 8.112], [1.504, 2.949, 8.99], [10.481, 7.232, 6.7], [3.685, 1.293, 20.959], [0.689, 3.402, 17.036], [0.183, 8.014, 22.349], [0.18, 9.268, 20.766], [8.865, 2.985, 15.704], [5.432, 5.429, 21.248], [5.155, 8.586, 16.902], [0.185, 6.542, 20.961], [5.431, 4.054, 22.719], [7.179, 9.27, 20.766], [8.932, 5.431, 21.249], [3.685, 2.762, 22.35], [6.561, 3.819, 14.327], [0.047, 4.456, 18.675], [9.744, 9.646, 15.673], [8.522, 0.438, 19.099], [7.182, 6.545, 20.959], [0.834, 2.448, 14.829], [5.148, 5.856, 19.05], [0.186, 4.016, 20.769], [7.771, 9.7, 15.747], [7.024, 7.835, 18.265], [0.838, 6.798, 13.696], [2.045, 6.867, 16.708], [2.362, 3.666, 15.688], [1.934, 1.615, 22.776], [1.932, 4.056, 22.727], [3.305, 5.254, 16.822], [7.348, 2.248, 18.963], [8.928, 1.616, 22.776], [1.934, 6.866, 22.777], [5.225, 2.718, 18.965], [8.173, 6.061, 15.959], [8.757, 6.893, 17.649], [0.264, 6.204, 17.483], [5.432, 9.306, 22.724], [7.183, 1.298, 20.95], [3.683, 6.544, 20.957], [10.039, 5.414, 13.369], [8.93, 0.18, 21.25], [3.805, 1.082, 18.402], [5.431, 6.863, 22.776], [8.932, 6.866, 22.775], [3.689, 9.269, 20.764], [3.68, 4.017, 20.768], [1.932, 0.18, 21.249], [8.931, 5.614, 19.147], [1.747, 5.592, 14.984], [0.182, 1.292, 20.966], [3.897, 4.338, 18.603], [3.684, 8.014, 22.348], [3.034, 7.705, 18.211], [1.933, 9.307, 22.718], [7.183, 2.764, 22.345], [4.834, 7.974, 18.84], [5.361, 10.187, 19.03], [7.183, 4.022, 20.763], [5.437, 1.613, 22.773], [7.182, 8.014, 22.35], [8.931, 4.057, 22.72], [5.435, 0.177, 21.248], [2.003, 4.896, 19.16], [1.45, 4.083, 12.633], [8.315, 4.534, 14.476], [7.387, 9.821, 17.861], [9.03, 3.09, 18.58], [0.183, 2.766, 22.353], [-0.237, 0.836, 16.618], [1.934, 5.428, 21.253], [8.928, 9.307, 22.721], [9.364, 8.842, 17.535], [2.08, 0.559, 19.11], [2.971, 8.265, 15.454], [2.508, 8.271, 11.206], [2.344, 6.719, 12.306], [6.282, 1.466, 15.004], [3.863, 8.43, 13.569], [0.338, 7.971, 15.273], [0.168, 0.323, 18.636], [6.402, 7.62, 14.942], [2.791, 0.038, 11.996], [-0.341, 1.759, 13.355], [9.826, 10.434, 13.699], [9.11, 3.265, 12.996], [5.847, 4.978, 13.141]]}, "run_times": ["melt and quench of 2 cells with the learned potential PET-MAD, 64 runs (157 atoms): 3,216 to 5,076 s each on 4 vCPUs (AMD EPYC).", "r²SCAN relaxation, 128 runs (157 atoms): 80 to 782 s each on 16 vCPUs (AMD EPYC, Intel Xeon).", "HSE06 single point, 4 runs (157 atoms): 375 to 654 s each on 16 vCPUs (AMD EPYC)."]}